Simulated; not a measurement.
{"what": "The passage of one Sr atom through monolayer h-BN with a single N vacancy.", "series": ["Metals through monolayer h-BN with a single N vacancy (the metal changes)", "Sr through openings in monolayer h-BN (the opening changes)"], "method": "Plane-wave PAW DFT in our DFT code, with a smooth cutoff about 510 eV, Gaussian smearing of 0.01 eV, a dipole correction and a search for lower electronic states at each minimum and top. Structures, and every value that names no other method, are from r²SCAN+rVV10 on Γ alone, at its own lattice constant. The values of HSE06+rVV10, rev-vdW-DF2, RPBE are single points at those structures, and not their own minima or saddles. HSE06's rVV10 has our DFT code's own fitted damping. RPBE has no dispersion. The periodic cell is neutral, with one guest, and the sheet free-standing, with no substrate, metal film or field. Energies are static, with no zero-point or thermal terms, and with collinear spin and no spin–orbit coupling.", "search": "The learned potential PET-MAD-S 1.6 proposed the structures: it dropped the atom on up to ten spots of each face (or of one, where they're alike) and put it at 16 random places in the sheet, all within 2.3 Å of the defect's middle, and relaxed 14 ways through, of which 3 had their minima relaxed in DFT. The minima and tops given here were then relaxed in r²SCAN+rVV10, with every atom free and the cell fixed, the tops by a climbing elastic band. The atom was also dropped into the widest channel in r²SCAN+rVV10 itself. The path is the lowest over all those hops, which may be joined through copies by symmetry. Hops that looked far lower than the highest weren't climbed. No path was tried on which the atom stays behind in place of one of the sheet's, so a lower route may exist.", "lab_check": "The barriers are unchecked, as we found no measured one for a metal's passage through a known opening. Against related measurements, mostly on supported sheets or bulk crystals, r²SCAN+rVV10 missed two of our marks. Taking a top under the free atom's energy plus 0.3 eV as passable, it gave 4 of 5 reported outcomes (3 of them inferred with DFT's help), but not the only one that was blocked, Au at bilayer silica. For K on graphene it gave a binding 46% (0.46 eV) stronger, and a height just over 7% lower, than those on graphite, against marks of 25% and 7%. It met our marks on 6 bond lengths in graphene's holes (1.2% off on average; 4 are EXAFS fits of N-doped carbon powders) and on adatoms' sites and magnetism (5 of 6 right, but not Co's site).", "known_errors": "The search can miss a lower path or minimum. A second one, with other random starts and twice the effort, moved 5 of 58 random cases' barriers by over 0.1 eV: one down by 0.4 eV (53%), and four up by 8 to 14%. Another learned potential led DFT to a barrier over 0.1 eV lower in 2 of 27 (by 4 to 5%), and to such a deeper minimum in 1 of 28 (by 7% of its binding). Cells about twice as large moved 10 barriers by 0.05 eV on average (1.5% of their mean, but 45% of the smallest), and their binding energies by up to 7%, though the cases that depend most on the k-mesh weren't among them. In 4 cases VASP, on the same structures, differed by up to 0.02 eV in the barrier (at most 8%) and up to 0.13 eV in the binding energy (29% of that one).", "definitions": "A minimum counts if the guest has pulled none of the sheet's atoms from its place and lies within 3.1 Å of the defect's axis, or else only where no other was found. A landing is the lowest such one that an atom dropped from that side relaxed into, which can lie within the sheet, or at which the proposed paths stopped at over 0.5 Å from the middle on that side, if the way from there has the same top. A barrier is the path's top over that landing, so it leaves out the energy to get away again afterwards. The binding energy is the free atom's and the empty sheet's, less that of the deepest minimum that counts, which needn't lie on the path. A height is over the sheet's middle plane, as that lies about the atom. The solid metal is fcc Sr.", "empty_sheet": {"cell": "B36N35", "unstrained_lattice_constant_A": 2.499, "faces_are_alike": false, "widest_straight_channel_radius_to_the_nuclei_A": 1.39, "buckling_A": 0.49, "cell_moment_muB": {"r²SCAN+rVV10": 1.0, "HSE06+rVV10": 1.0, "rev-vdW-DF2": 1.0, "RPBE": 1.0}, "highest_filled_and_lowest_empty_level_from_the_upper_vacuum_eV": {"r²SCAN+rVV10": [-3.67, -2.22], "HSE06+rVV10": [-3.92, -2.13]}, "about": "This is the lowest form that was found from starts near the plain cut. One whose atoms have hopped to other sites could be lower.", "largest_move_as_the_opening_relaxed_A": 0.35}, "free_atom_moment_muB": {"r²SCAN+rVV10": 0.0, "HSE06+rVV10": 0.0, "rev-vdW-DF2": 0.0, "RPBE": 0.0}, "energies": {"barrier_from_above_eV": {"r²SCAN+rVV10": 6.05, "HSE06+rVV10": 6.28, "rev-vdW-DF2": 6.16, "RPBE": 5.91}, "barrier_from_below_eV": {"r²SCAN+rVV10": 6.05, "HSE06+rVV10": 6.28, "rev-vdW-DF2": 6.16, "RPBE": 5.91}, "binding_energy_eV": {"r²SCAN+rVV10": 1.42, "HSE06+rVV10": 1.25, "rev-vdW-DF2": 1.32, "RPBE": 0.9}, "top_over_the_free_atom_eV": {"r²SCAN+rVV10": 4.63, "HSE06+rVV10": 5.03, "rev-vdW-DF2": 4.84, "RPBE": 5.01}, "deepest_minimum_over_the_solid_metal_eV": {"r²SCAN+rVV10": 0.56}, "top_over_the_solid_metal_eV": {"r²SCAN+rVV10": 6.61}, "deepest_minimum_over_an_adatom_on_the_perfect_sheet_eV": {"r²SCAN+rVV10": -1.2, "HSE06+rVV10": -1.02, "rev-vdW-DF2": -1.09, "RPBE": -1.04}, "top_over_an_adatom_on_the_perfect_sheet_eV": {"r²SCAN+rVV10": 4.85, "HSE06+rVV10": 5.27, "rev-vdW-DF2": 5.07, "RPBE": 4.88}}, "agreement": {"barrier_from_above": "The 4 functionals span 0.37 eV (6% of r²SCAN+rVV10's value), and agree on the sign.", "binding_energy": "The 4 functionals span 0.52 eV (37% of r²SCAN+rVV10's value), and agree on the sign.", "top_over_the_free_atom": "The 4 functionals span 0.40 eV (9% of r²SCAN+rVV10's value), and agree on the sign."}, "rates": {"about": "log₁₀ of the passages a second of an atom at the upper landing, by Arrhenius's law with an assumed, and not calculated, attempt frequency of 10¹³ per second. It leaves out getting away on the far side, and the atom's leaving by easier ways.", "at_100_C": {"r²SCAN+rVV10": -68.7, "HSE06+rVV10": -71.8, "rev-vdW-DF2": -70.2, "RPBE": -66.8, "spread_in_decades": 5.0}, "at_400_C": {"r²SCAN+rVV10": -32.3, "HSE06+rVV10": -34.0, "rev-vdW-DF2": -33.1, "RPBE": -31.2, "spread_in_decades": 2.8}}, "landing_from_above": {"height_A": 2.48, "nearest_neighbours_A": {"B": [2.74], "N": [2.79, 2.84]}, "guest_hirshfeld_moment_muB": 0.8, "guest_bader_charge_e": 0.88, "largest_move_of_a_sheet_atom_A": 0.41, "cell_moment_muB": {"r²SCAN+rVV10": 1.0, "HSE06+rVV10": 1.0, "rev-vdW-DF2": 1.0, "RPBE": 1.0}, "highest_filled_and_lowest_empty_level_from_the_upper_vacuum_eV": {"r²SCAN+rVV10": [-3.23, -2.23], "HSE06+rVV10": [-3.35, -2.3]}}, "landing_from_below": {"height_A": -2.48, "nearest_neighbours_A": {"B": [2.74], "N": [2.8, 2.83]}, "guest_hirshfeld_moment_muB": 0.8, "guest_bader_charge_e": 0.88, "largest_move_of_a_sheet_atom_A": 0.64, "cell_moment_muB": {"r²SCAN+rVV10": 1.0, "HSE06+rVV10": 1.0, "rev-vdW-DF2": 1.0, "RPBE": 1.0}, "highest_filled_and_lowest_empty_level_from_the_upper_vacuum_eV": {"r²SCAN+rVV10": [-3.47, -2.47], "HSE06+rVV10": [-3.59, -2.55]}}, "top_of_the_path": {"height_A": -0.59, "nearest_neighbours_A": {"N": [2.32, 2.41, 2.49], "B": [2.46, 2.65, 2.67]}, "guest_hirshfeld_moment_muB": 0.13, "guest_bader_charge_e": 1.52, "sheet_bonds_opened": ["B–N from 1.45 to 3.57 Å", "B–N from 1.48 to 3.46 Å"], "largest_move_of_a_sheet_atom_A": 2.57, "cell_moment_muB": {"r²SCAN+rVV10": 1.0, "HSE06+rVV10": 1.0, "rev-vdW-DF2": 1.0, "RPBE": 1.0}, "highest_filled_and_lowest_empty_level_from_the_upper_vacuum_eV": {"r²SCAN+rVV10": [-5.65, -3.55], "HSE06+rVV10": [-6.13, -3.45]}, "energy_of_bending_the_sheet_alone_eV": 11.62}, "path": {"about": "From above to below, in r²SCAN+rVV10. Energies count from the landing from above, and the images' include the smearing's entropy.", "steps": [{"minimum_eV": 0.0, "height_A": 2.48, "nearest_neighbours_A": {"B": [2.74], "N": [2.79, 2.84]}}, {"hop": "not climbed, as it looked far lower than the highest"}, {"minimum_eV": 0.11, "height_A": 2.52, "nearest_neighbours_A": {"N": [2.81, 2.83], "B": [2.83, 2.88, 2.88]}}, {"hop": "not climbed, as it looked far lower than the highest"}, {"minimum_eV": 0.0, "height_A": 2.48, "nearest_neighbours_A": {"B": [2.74], "N": [2.8, 2.85]}}, {"hop": "not climbed, as it looked far lower than the highest"}, {"minimum_eV": 2.54, "height_A": 1.85, "nearest_neighbours_A": {"N": [2.32, 2.73], "B": [2.56, 2.81, 2.92]}}, {"hop": "climbed", "top_eV": 6.05, "images_height_A": [1.85, 1.37, -0.59, -2.27, -2.35, -2.44, -2.49, -2.51, -2.48], "images_eV": [2.54, 4.32, 6.05, 4.48, 2.43, 0.39, 0.02, 0.11, 0.0], "images_cell_moment_muB": [1.0, 1.0, 1.0, 1.0, 1.0, 1.0, 1.0, 1.0, 1.0], "its_dips_relaxed": [{"minimum_eV": 0.0, "height_A": -2.48, "nearest_neighbours_A": {"B": [2.74], "N": [2.8, 2.84]}}]}, {"minimum_eV": 0.0, "height_A": -2.48, "nearest_neighbours_A": {"B": [2.74], "N": [2.8, 2.83]}}], "crosses_this_far_from_the_axis_A": 0.9, "higher_paths_tops_eV": [6.4, 6.4]}, "structures": {"about": "Cartesian positions in Å, from r²SCAN+rVV10, of the guest and of 24 of the sheet's atoms about its way.", "cell": [[14.996, 0.0, 0.0], [-7.498, 12.987, 0.0], [0.0, 0.0, 14.0]], "empty": ["B -1.09 0.70 0.12", "B -2.47 2.87 -0.01", "N -1.21 2.15 -0.03", "B 1.24 -3.60 -0.13", "B 0.00 -1.43 -0.35", "N 1.23 -2.14 -0.17", "B 1.09 0.70 0.12", "N 2.39 0.00 0.14", "B 0.00 2.91 -0.05", "N 1.21 2.15 -0.03", "N 0.00 4.34 -0.08", "B 2.47 -1.44 0.01", "N 3.73 -2.16 0.04", "B 3.68 0.71 0.12", "B 2.47 2.87 -0.01", "N 3.72 2.15 0.07", "N 2.49 4.32 -0.05", "N -3.73 -2.16 0.03", "B -3.68 0.71 0.12", "N -2.39 0.00 0.14", "N -3.72 2.15 0.07", "B -1.24 -3.60 -0.13", "B -2.47 -1.44 0.00", "N -1.23 -2.14 -0.17"], "landing_from_above": ["Sr -1.11 1.20 2.44", "B -1.00 0.47 -0.20", "B -2.43 2.81 -0.20", "N -1.16 2.04 -0.23", "B 1.21 -3.53 -0.25", "B -0.12 -1.27 -0.32", "N 1.17 -2.04 -0.29", "B 1.16 0.73 0.51", "N 2.43 0.01 0.29", "B 0.02 2.87 -0.08", "N 1.23 2.17 0.23", "N 0.01 4.32 -0.14", "B 2.44 -1.40 -0.02", "N 3.71 -2.14 -0.04", "B 3.70 0.72 0.25", "B 2.50 2.89 0.19", "N 3.74 2.17 0.26", "N 2.50 4.33 0.08", "N -3.76 -2.18 0.20", "B -3.68 0.70 0.12", "N -2.40 -0.03 0.23", "N -3.70 2.13 -0.05", "B -1.25 -3.59 -0.06", "B -2.51 -1.47 0.15", "N -1.27 -2.14 -0.03"], "landing_from_below": ["Sr -0.48 -1.57 -2.44", "B -1.21 0.64 -0.51", "B -2.48 2.85 -0.25", "N -1.22 2.10 -0.30", "B 1.24 -3.53 -0.12", "B 0.09 -1.10 0.20", "N 1.23 -2.07 -0.23", "B 1.16 0.53 0.32", "N 2.49 -0.03 0.03", "B -0.01 2.81 0.02", "N 1.18 2.04 0.29", "N 0.00 4.28 0.04", "B 2.53 -1.44 -0.15", "N 3.77 -2.17 -0.19", "B 3.73 0.71 0.06", "B 2.45 2.81 0.25", "N 3.73 2.14 0.19", "N 2.48 4.28 0.24", "N -3.74 -2.15 0.14", "B -3.75 0.72 -0.19", "N -2.49 -0.01 -0.23", "N -3.75 2.16 -0.26", "B -1.22 -3.51 0.20", "B -2.50 -1.41 0.08", "N -1.19 -2.02 0.23"], "top_of_the_path": ["Sr 0.36 0.83 -0.21", "B -1.33 -0.22 -1.65", "B -2.41 2.89 0.37", "N -1.22 2.29 0.88", "B 1.22 -3.60 -0.52", "B -0.19 -1.62 -1.06", "N 1.16 -2.13 -0.81", "B 1.34 1.58 2.52", "N 2.53 0.02 -0.32", "B -0.10 3.10 1.11", "N 1.29 2.44 1.45", "N -0.01 4.48 0.78", "B 2.48 -1.36 -0.55", "N 3.72 -2.15 -0.42", "B 3.71 0.70 0.05", "B 2.56 2.96 0.82", "N 3.72 2.15 0.45", "N 2.51 4.37 0.59", "N -3.78 -2.22 -0.24", "B -3.67 0.71 -0.41", "N -2.47 -0.14 -0.83", "N -3.62 2.12 -0.09", "B -1.28 -3.73 -0.34", "B -2.56 -1.59 -0.52", "N -1.33 -2.34 -0.62"]}, "run_times": ["relaxation with r²SCAN+rVV10 in our DFT code (2 atoms): 4 s on 8 vCPUs (AMD EPYC).", "starting structures, relaxed by the learned potential PET-MAD-S 1.6 (71 atoms): 65 s on 4 vCPUs (AMD EPYC).", "r²SCAN+rVV10 relaxations in our DFT code, with searches for lower electronic states, 27 runs (71 to 72 atoms): 63 to 182 s each on 16 vCPUs (AMD EPYC, Intel Xeon).", "a search for resting places and paths, by the learned potential PET-MAD-S 1.6 (72 atoms): 1,048 s on 8 vCPUs (Intel Xeon).", "r²SCAN+rVV10 climbing elastic band in our DFT code, with a search for lower electronic states at its top, 3 runs (72 atoms): 898 to 1,042 s each on 16 vCPUs (AMD EPYC).", "single points in our DFT code, with searches for lower electronic states, by r²SCAN+rVV10, rev-vdW-DF2, RPBE, 5 runs (1 to 72 atoms): 69 to 163 s each on 16 vCPUs (AMD EPYC).", "HSE06+rVV10 single point in our DFT code, started from r²SCAN+rVV10's, with searches for lower electronic states, 5 runs (1 to 72 atoms): 14 to 21 s each on one H200.", "single points in our DFT code, with searches for lower electronic states, by r²SCAN+rVV10 (71 atoms): 97 s on 16 vCPUs (AMD EPYC).", "r²SCAN+rVV10 relaxation of the solid metal in our DFT code (1 atoms): 63 s on 8 vCPUs (AMD EPYC)."]}